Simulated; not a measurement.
{"material": "amorphous SiO₂/largely crystalline HfO₂ with an oxide layer of 75% Be and 25% Ce", "family": "dipole layers between amorphous silica and largely crystalline hafnia", "design": {"dopant": "Be", "codopant": "Ce", "share": 25}, "added_cations_1e14_per_cm2": {"Be": 5.44, "Ce": 1.81}, "method": "Learned potentials made this structure. NEP89 quenched the two films, and PET-MAD relaxed them, and then, with every mass set to 25 u, melted the middle of the stack at 5000 K, held it at 3200 K for 4.5 ps, cooled it to 1400 K in 9 ps and then to 100 K, and relaxed it. r²SCAN at 500 eV (PAW, Γ point, dipole correction) then relaxed it for up to 12 steps, towards 0.12 eV/Å. Atoms tagged 0 stayed where the potentials put them, and those tagged 2 moved as one body. The undoped stacks' and crystalline oxides' values were calculated beforehand in the DFT code, with the same PAW files. A threshold shift is the vacuum step of a blank, which is the same stack with a layer of HfO₂, less this stack's.", "check_against_measurements": "This method missed its check: for six elements, differences between mean shifts were 0.32 V off, where 0.25 was allowed and predicting no change gives 0.44. That supports a large change's direction, and not its size. The other quantities are unchecked. No measured shift was compared for Be. No measured shift was compared for Ce.", "limits": "There is no silicon channel, gate metal or fixed charge, and the layer was put at the interface by hand. The potentials have no explicit long-range electrostatics. PET-MAD's energies favour large dipoles more than r²SCAN's do, so it probably exaggerates differences between layers. The slab's free faces can set its gap. The melt's height is fixed by an assumed volume for each oxide, which the added thickness mostly repeats.", "note": "This is one small glass. Its step scatters from glass to glass by 0.6 to 1.2 V, depending on the layer, so only the mean of many is a prediction. A state's shares are as the DFT code divides it among the atoms, and another division would give other shares.", "zero_of_the_shifts": "The blank only adds HfO₂ to HfO₂, which should shift nothing, yet its vacuum step lies 0.26 ± 0.05 V from that of the stack with no layer, for an unknown cause. So the zero of these shifts is unsure by about that much, and those from the blank were mostly more negative than the measured ones. This layer's mean shift is negative from the blank and positive from the stack with no layer, so the calculation doesn't show which way it moves a threshold.", "threshold_shift_of_all_cells_V": {"mean": -0.1, "standard_error": 0.067, "cells": 124, "mean_from_the_stack_with_no_layer": 0.153}, "r2SCAN": {"vacuum_step_hafnia_less_silica_eV": -1.238, "slab_gap_eV": 1.654, "highest_filled_state_shares": {"O": 0.95, "Si": 0.0, "Hf": 0.05, "Be": 0.0, "Ce": 0.0}, "lowest_empty_state_shares": {"O": 0.04, "Si": 0.0, "Hf": 0.0, "Be": 0.0, "Ce": 0.96}, "threshold_shift_V": 0.287, "largest_force_left_eV_per_angstrom": 0.07, "dopants": {"Be": {"effective_coordination_number": 3.36, "oxygen_bond_angstrom": 1.571, "share_of_its_oxygens_on_Si": 0.3, "share_of_its_oxygens_on_Hf": 0.65}, "Ce": {"effective_coordination_number": 4.83, "oxygen_bond_angstrom": 2.204, "share_of_its_oxygens_on_Si": 0.27, "share_of_its_oxygens_on_Hf": 0.64}}, "Si_O_Si_bridges": 41, "oxygens_on_one_Si": 14, "O_O_bonds": 0}, "structure_from_the_learned_potentials": {"cell_angstrom": [10.5, 10.5, 28.0], "elements": "O O O O Si O O Si O O O Si O O Si O O Si O O O O O O O O O O Si O Si O Si O O Si O Si O O O O Si O Si O O Si O O Si Si Si O O Si O O O O O Si Si O Si Si O Si Si Si O O O O O O O O O O Hf Hf Hf Hf Hf O Hf O O Hf Hf O O O O O O O O Hf O O O Hf Hf O Hf O O Hf Hf O Hf O O Hf O O O O O O Hf O O Hf Hf Hf O O Hf Hf Hf O Hf O O O O O O O O O O O O O Be O Be Ce O O Be Be Be O O Ce Be O", "tags": "010000101011000010001100101101100111011101101010101010001111111000110110212121212221211122121222221122121221111222212111122112112111222211111221111111111111111111", "positions_angstrom": [[1.927, 1.31, 7.825], [8.105, 0.646, 12.807], [3.949, 4.829, 6.054], [0.362, 1.265, 5.704], [1.901, 1.433, 6.192], [4.692, 8.739, 5.569], [6.52, 7.592, 17.951], [2.369, 4.428, 6.183], [10.097, 9.69, 12.079], [0.579, 6.617, 7.627], [0.817, 6.071, 11.765], [7.955, 7.248, 17.236], [9.398, 4.539, 7.404], [5.057, 4.369, 8.254], [8.849, 8.543, 6.249], [2.846, 0.21, 5.677], [1.776, 8.55, 11.622], [0.757, 1.27, 8.941], [10.086, 7.746, 5.528], [2.122, 8.178, 6.048], [0.454, 8.524, 15.496], [6.014, 6.714, 11.984], [7.41, 8.107, 5.616], [7.438, 3.297, 8.63], [5.349, 2.516, 10.122], [5.612, 6.641, 6.863], [4.816, 8.123, 9.967], [3.466, 6.621, 11.712], [5.364, 5.053, 6.823], [10.157, 3.726, 12.123], [3.652, 3.489, 13.514], [6.166, 9.104, 7.688], [8.04, 3.655, 7.153], [2.684, 3.408, 12.126], [10.335, 5.026, 9.705], [8.716, 8.443, 9.397], [9.86, 1.13, 8.136], [0.541, 9.214, 10.816], [3.284, 1.14, 10.8], [1.166, 2.491, 9.934], [2.357, 2.89, 5.63], [8.321, 9.854, 10.207], [7.61, 7.031, 11.513], [6.804, 4.389, 6.342], [2.123, 2.153, 11.236], [1.598, 4.3, 7.639], [4.512, 8.731, 12.728], [5.981, 8.136, 6.38], [5.501, 0.604, 12.071], [1.528, 5.65, 5.429], [4.904, 1.092, 10.681], [9.491, 1.085, 6.549], [6.065, 3.75, 9.406], [8.904, 10.156, 6.098], [3.611, 9.394, 7.875], [0.962, 7.053, 6.11], [4.858, 4.542, 13.118], [10.188, 8.096, 10.018], [7.63, 7.363, 9.928], [0.907, 10.383, 9.793], [6.312, 4.752, 10.614], [8.456, 9.887, 11.88], [4.681, 7.704, 11.522], [8.875, 8.168, 7.823], [4.966, 9.235, 8.766], [0.256, 5.11, 8.142], [7.836, 8.434, 12.33], [10.101, 5.102, 11.328], [3.306, 9.262, 6.276], [1.964, 7.028, 12.254], [5.307, 0.097, 9.495], [8.444, 2.309, 6.329], [2.586, 6.497, 22.509], [2.322, 0.069, 18.922], [2.582, 1.248, 22.512], [2.795, 7.735, 16.004], [6.083, 8.938, 22.568], [0.647, 3.294, 16.77], [4.331, 1.288, 20.558], [4.291, 5.787, 16.611], [9.584, 5.126, 21.038], [4.334, 2.541, 22.142], [0.835, 7.79, 22.14], [0.754, 1.671, 18.315], [7.832, 7.79, 22.139], [9.466, 10.404, 14.951], [0.709, 6.518, 18.322], [10.052, 10.323, 18.842], [7.833, 1.29, 20.557], [0.834, 2.54, 22.14], [8.04, 1.186, 14.818], [2.584, 8.938, 22.571], [0.958, 0.394, 16.702], [0.835, 4.012, 20.752], [0.83, 1.289, 20.556], [2.584, 3.689, 22.569], [9.582, 6.494, 22.51], [7.831, 6.54, 20.555], [0.586, 2.138, 14.28], [2.749, 9.526, 16.901], [6.082, 6.497, 22.51], [9.584, 3.686, 22.563], [4.29, 8.602, 17.934], [2.586, 10.376, 21.043], [9.738, 9.463, 16.825], [6.083, 1.248, 22.512], [6.084, 5.126, 21.039], [2.438, 2.742, 18.451], [1.088, 5.929, 16.468], [4.725, 0.062, 13.846], [4.202, 1.705, 18.474], [7.833, 9.263, 20.752], [6.084, 10.377, 21.042], [9.584, 8.934, 22.563], [6.084, 3.688, 22.566], [7.558, 1.65, 18.539], [4.332, 6.538, 20.553], [9.814, 5.156, 18.828], [2.896, 10.101, 14.766], [9.374, 7.683, 17.97], [5.876, 5.18, 18.904], [4.333, 4.011, 20.752], [4.333, 7.788, 22.14], [7.999, 0.489, 16.921], [4.493, 3.353, 17.274], [7.834, 2.541, 22.14], [6.033, 9.518, 16.987], [9.055, 4.127, 17.206], [4.334, 9.261, 20.753], [8.964, 2.912, 15.443], [2.725, 4.29, 16.864], [4.622, 6.64, 18.404], [9.585, 10.376, 21.04], [0.838, 9.262, 20.753], [2.584, 5.126, 21.039], [7.833, 4.013, 20.751], [6.181, 0.033, 18.834], [6.238, 0.424, 15.083], [4.051, 1.966, 13.854], [9.431, 2.483, 18.548], [5.881, 2.578, 19.13], [9.584, 1.244, 22.512], [0.833, 6.537, 20.555], [2.618, 5.591, 18.703], [4.295, 0.411, 16.945], [5.205, 8.6, 15.305], [8.703, 5.887, 11.792], [8.154, 5.809, 16.592], [0.324, 2.584, 12.836], [2.936, 4.195, 14.819], [0.951, 9.553, 19.11], [4.212, 6.876, 14.708], [1.079, 1.349, 12.163], [2.005, 7.021, 13.857], [5.87, 3.823, 18.077], [0.014, 2.795, 15.46], [1.384, 7.23, 15.425], [7.895, 8.559, 16.234], [1.288, 8.46, 18.109], [0.948, 10.436, 14.081], [5.611, 5.05, 11.898], [7.263, 3.344, 17.386]]}, "structure_after_r2SCAN": {"cell_angstrom": [10.5, 10.5, 28.0], "elements": "O O O O Si O O Si O O O Si O O Si O O Si O O O O O O O O O O Si O Si O Si O O Si O Si O O O O Si O Si O O Si O O Si Si Si O O Si O O O O O Si Si O Si Si O Si Si Si O O O O O O O O O O Hf Hf Hf Hf Hf O Hf O O Hf Hf O O O O O O O O Hf O O O Hf Hf O Hf O O Hf Hf O Hf O O Hf O O O O O O Hf O O Hf Hf Hf O O Hf Hf Hf O Hf O O O O O O O O O O O O O Be O Be Ce O O Be Be Be O O Ce Be O", "tags": "010000101011000010001100101101100111011101101010101010001111111000110110212121212221211122121222221122121221111222212111122112112111222211111221111111111111111111", "positions_angstrom": [[1.927, 1.31, 7.825], [8.174, 0.76, 12.696], [3.949, 4.829, 6.054], [0.362, 1.265, 5.704], [1.901, 1.433, 6.192], [4.692, 8.739, 5.569], [6.577, 7.729, 17.753], [2.369, 4.428, 6.183], [10.114, 9.695, 12.032], [0.579, 6.617, 7.627], [0.833, 6.06, 11.761], [8.024, 7.404, 17.056], [9.398, 4.539, 7.404], [5.057, 4.369, 8.254], [8.849, 8.543, 6.249], [2.846, 0.21, 5.677], [1.793, 8.535, 11.546], [0.757, 1.27, 8.941], [10.086, 7.746, 5.528], [2.122, 8.178, 6.048], [0.525, 8.644, 15.373], [6.027, 6.755, 11.983], [7.41, 8.107, 5.616], [7.438, 3.297, 8.63], [5.371, 2.536, 10.137], [5.612, 6.641, 6.863], [4.819, 8.106, 9.933], [3.484, 6.607, 11.653], [5.364, 5.053, 6.823], [10.109, 3.749, 12.078], [3.679, 3.534, 13.442], [6.166, 9.104, 7.688], [8.04, 3.655, 7.153], [2.702, 3.443, 12.064], [10.325, 5.056, 9.698], [8.71, 8.462, 9.383], [9.86, 1.13, 8.136], [0.544, 9.201, 10.769], [3.314, 1.149, 10.794], [1.187, 2.518, 9.89], [2.357, 2.89, 5.63], [8.342, 9.89, 10.161], [7.617, 7.096, 11.514], [6.804, 4.389, 6.342], [2.154, 2.184, 11.18], [1.598, 4.3, 7.639], [4.485, 8.756, 12.661], [5.981, 8.136, 6.38], [5.566, 0.593, 12.031], [1.528, 5.65, 5.429], [4.934, 1.103, 10.662], [9.491, 1.085, 6.549], [6.076, 3.765, 9.399], [8.904, 10.156, 6.098], [3.611, 9.394, 7.875], [0.962, 7.053, 6.11], [4.9, 4.561, 13.06], [10.178, 8.085, 9.997], [7.611, 7.405, 9.927], [0.928, 10.377, 9.767], [6.335, 4.794, 10.58], [8.48, 9.951, 11.827], [4.685, 7.706, 11.482], [8.875, 8.168, 7.823], [4.966, 9.235, 8.766], [0.256, 5.11, 8.142], [7.827, 8.516, 12.309], [10.085, 5.136, 11.312], [3.306, 9.262, 6.276], [1.988, 7.028, 12.193], [5.316, 0.099, 9.482], [8.444, 2.309, 6.329], [2.666, 6.672, 22.337], [2.389, 0.216, 18.757], [2.662, 1.422, 22.34], [2.858, 7.845, 15.908], [6.164, 9.112, 22.396], [0.738, 3.436, 16.627], [4.411, 1.462, 20.386], [4.351, 5.91, 16.46], [9.665, 5.3, 20.866], [4.414, 2.715, 21.97], [0.915, 7.964, 21.967], [0.834, 1.828, 18.157], [7.913, 7.964, 21.967], [9.517, 10.522, 14.812], [0.774, 6.69, 18.182], [10.133, 10.49, 18.692], [7.913, 1.464, 20.385], [0.914, 2.714, 21.968], [8.124, 1.344, 14.693], [2.665, 9.112, 22.399], [1.02, 0.529, 16.549], [0.916, 4.186, 20.579], [0.91, 1.463, 20.384], [2.665, 3.863, 22.397], [9.663, 6.668, 22.338], [7.911, 6.714, 20.383], [0.678, 2.222, 14.184], [2.817, 9.662, 16.766], [6.162, 6.671, 22.337], [9.664, 3.86, 22.391], [4.368, 8.754, 17.792], [2.667, 10.55, 20.871], [9.805, 9.624, 16.701], [6.164, 1.422, 22.34], [6.164, 5.301, 20.866], [2.536, 2.876, 18.299], [1.138, 6.054, 16.342], [4.789, 0.117, 13.81], [4.322, 1.853, 18.299], [7.914, 9.437, 20.58], [6.164, 10.551, 20.87], [9.665, 9.108, 22.391], [6.165, 3.862, 22.394], [7.655, 1.848, 18.377], [4.412, 6.712, 20.38], [9.876, 5.333, 18.659], [2.923, 10.17, 14.647], [9.426, 7.84, 17.816], [5.951, 5.345, 18.726], [4.414, 4.185, 20.58], [4.414, 7.963, 21.968], [8.131, 0.664, 16.785], [4.587, 3.49, 17.1], [7.915, 2.715, 21.968], [6.108, 9.678, 16.841], [9.146, 4.305, 17.026], [4.414, 9.435, 20.581], [9.066, 3.075, 15.286], [2.784, 4.403, 16.754], [4.686, 6.793, 18.256], [9.666, 10.55, 20.868], [0.918, 9.437, 20.581], [2.665, 5.3, 20.867], [7.914, 4.187, 20.578], [6.234, 0.236, 18.648], [6.337, 0.574, 14.983], [4.085, 2.015, 13.779], [9.522, 2.667, 18.393], [5.974, 2.762, 18.973], [9.664, 1.418, 22.34], [0.913, 6.711, 20.383], [2.688, 5.746, 18.557], [4.355, 0.556, 16.759], [5.223, 8.805, 15.164], [8.714, 5.957, 11.795], [8.239, 5.981, 16.381], [0.336, 2.628, 12.753], [2.952, 4.251, 14.723], [1.03, 9.729, 18.959], [4.259, 6.994, 14.609], [1.073, 1.385, 12.07], [2.06, 7.072, 13.79], [5.955, 3.983, 17.909], [0.107, 2.935, 15.322], [1.445, 7.339, 15.319], [7.963, 8.728, 16.073], [1.339, 8.622, 17.967], [0.983, 10.509, 13.956], [5.652, 5.088, 11.864], [7.355, 3.528, 17.215]]}, "run_times": ["melt and quench of 2 cells with the learned potential PET-MAD, 64 runs (162 atoms): 1,854 to 4,591 s each on 4 vCPUs (AMD EPYC, Intel Xeon).", "r²SCAN relaxation, 128 runs (162 atoms): 320 to 6,192 s each on 16 vCPUs (AMD EPYC, Intel Xeon).", "HSE06 single point, 4 runs (162 atoms): 455 to 1,738 s each on 16 vCPUs (AMD EPYC, Intel Xeon)."]}